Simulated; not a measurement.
{"formula": "ScZrFeNi", "space_group": "P4mm", "property": "plasma frequency and Fermi velocity", "method": {"name": "r²SCAN", "program": "The DFT code and BoltzTraP2 26.3.1", "known_error": "In our tests on 28 metals, its plasma frequencies missed the measured ones by 13% in the median and were mostly too high, most of all in the magnets Fe and FeSn, at 1.7 and 2.6 times the measured."}, "notes": ["BoltzTraP2 interpolated the bands from 288 irreducible k-points. The sums over the Fermi surface are at 300 K, without spin–orbit coupling. The plasma frequency is Drude's, unscreened. All electrons are taken to have one mean free path λ, which isn't calculated. Correlations that make electrons heavier are left out.", "These are the figures of the magnetic order that is given, and can change much with that order.", "The remaining notes are on the crystal's structure and ground state.", "r²SCAN puts the magnetic metals Cr, Fe and Co too low in energy beside many of their compounds, so one that has been made can seem unstable, most of all where that element is among its competing phases.", "r²SCAN can give a metal moments that are too large, or that the real one lacks, and can choose the wrong order."], "structure": {"cell": {"a": 3.186, "c": 6.314}, "sites": [["Sc", "1a", 0, 0, 0], ["Zr", "1a", 0, 0, 0.4904], ["Fe", "1b", 0.5, 0.5, 0.2576], ["Ni", "1b", 0.5, 0.5, 0.7421]], "relaxed_in": "r²SCAN", "starting_structure": "a calculated one from the Alexandria database"}, "values": {"plasma_frequency_eV": 4.78, "rms_fermi_velocity_1e5_m_per_s": 5.03, "resistivity_times_mean_free_path_1e-16_ohm_m2": 11.4, "lowest_plasma_frequency_eV": 4.43, "highest_plasma_frequency_eV": 4.95, "resistivity_times_mean_free_path_along_best_axis_1e-16_ohm_m2": 10.4, "resistivity_times_mean_free_path_along_worst_axis_1e-16_ohm_m2": 14.2, "spin_polarisation_of_current_percent": 37}, "ground_state": {"method": "r²SCAN", "program": "dft", "energy_above_hull_meV_per_atom": 117, "magnetic_order": "ferromagnetic"}, "notes_on_the_results": {"notes": ["The plasma frequency is 4.95 eV in the ab plane and 4.43 along c, with a root mean square of 4.78.", "The resistivity times λ is 10.4 × 10⁻¹⁶ Ω m² in the ab plane and 14.2 along c, with a harmonic mean of 11.4.", "The mean plasma frequency is 3.95 eV for the majority spin and 2.69 eV for the minority spin, which add in squares. In these sums the two spins have 0.30 and 0.26 states per eV and atom, with root-mean-square velocities of 5.68 and 4.16 × 10⁵ m/s. With one relaxation time, the current's spin polarisation is 37%, in favour of the majority spin."]}, "run_times": {"this_property": ["r²SCAN single point with band energies, 3 runs (4 atoms, 3,456 k-points, spin-polarised): from 17 s (bands at 126 k-points) to 25 s (bands at 320 k-points) on 16 vCPUs (AMD EPYC), summing to 64 s.", "BoltzTraP2, band interpolation and Boltzmann transport, 2 runs (4 atoms, 9 bands): 12 s (288 irreducible k-points) and 13 s (126 irreducible k-points) on 4 vCPUs (AMD EPYC).", "Together these used 19 vCPU-minutes."]}}